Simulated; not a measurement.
{"material": "amorphous SiO₂/largely crystalline HfO₂ with an oxide layer of 75% Ce and 25% Tc", "family": "dipole layers between amorphous silica and largely crystalline hafnia", "design": {"dopant": "Ce", "codopant": "Tc", "share": 25}, "added_cations_1e14_per_cm2": {"Ce": 5.44, "Tc": 1.81}, "method": "Learned potentials made this structure. NEP89 quenched the two films, and PET-MAD relaxed them, and then, with every mass set to 25 u, melted the middle of the stack at 5000 K, held it at 3200 K for 4.5 ps, cooled it to 1400 K in 9 ps and then to 100 K, and relaxed it. r²SCAN at 500 eV (PAW, Γ point, dipole correction) then relaxed it for up to 12 steps, towards 0.12 eV/Å. Atoms tagged 0 stayed where the potentials put them, and those tagged 2 moved as one body. The undoped stacks' and crystalline oxides' values were calculated beforehand in the DFT code, with the same PAW files. A threshold shift is the vacuum step of a blank, which is the same stack with a layer of HfO₂, less this stack's. In trials with Tc alone, no chain of bonds joined the silica to the hafnia in 8 of 11 cells. The shift of such a cell is that of two separate faces with the oxide between them, and not of a bonded gate stack.", "check_against_measurements": "This method missed its check: for six elements, differences between mean shifts were 0.32 V off, where 0.25 was allowed and predicting no change gives 0.44. That supports a large change's direction, and not its size. The other quantities are unchecked. No measured shift was compared for Ce. No measured shift was compared for Tc.", "limits": "There is no silicon channel, gate metal or fixed charge, and the layer was put at the interface by hand. The potentials have no explicit long-range electrostatics. PET-MAD's energies favour large dipoles more than r²SCAN's do, so it probably exaggerates differences between layers. The slab's free faces can set its gap. The melt's height is fixed by an assumed volume for each oxide, which the added thickness mostly repeats.", "note": "This is one small glass. Its step scatters from glass to glass by 0.6 to 1.2 V, depending on the layer, so only the mean of many is a prediction. A state's shares are as the DFT code divides it among the atoms, and another division would give other shares.", "zero_of_the_shifts": "The blank only adds HfO₂ to HfO₂, which should shift nothing, yet its vacuum step lies 0.26 ± 0.05 V from that of the stack with no layer, for an unknown cause. So the zero of these shifts is unsure by about that much, and those from the blank were mostly more negative than the measured ones.", "threshold_shift_of_all_cells_V": {"mean": -0.52, "standard_error": 0.061, "cells": 114, "mean_from_the_stack_with_no_layer": -0.253}, "r2SCAN": {"vacuum_step_hafnia_less_silica_eV": -0.939, "slab_gap_eV": 1.279, "highest_filled_state_shares": {"O": 0.95, "Si": 0.0, "Hf": 0.05, "Ce": 0.0, "Tc": 0.0}, "lowest_empty_state_shares": {"O": 0.07, "Si": 0.0, "Hf": 0.0, "Ce": 0.9, "Tc": 0.02}, "threshold_shift_V": -0.4, "largest_force_left_eV_per_angstrom": 0.612, "dopants": {"Ce": {"effective_coordination_number": 5.31, "oxygen_bond_angstrom": 2.242, "share_of_its_oxygens_on_Si": 0.35, "share_of_its_oxygens_on_Hf": 0.71}, "Tc": {"effective_coordination_number": 4.24, "oxygen_bond_angstrom": 1.757, "share_of_its_oxygens_on_Si": 0.0, "share_of_its_oxygens_on_Hf": 0.44}}, "Si_O_Si_bridges": 40, "oxygens_on_one_Si": 16, "O_O_bonds": 0}, "structure_from_the_learned_potentials": {"cell_angstrom": [10.5, 10.5, 31.0], "elements": "O Si O O O O Si O O O Si O O O Si O O Si O Si O Si O O O Si O Si Si O Si Si O O O O Si O O O O O Si O O O O O Si Si Si Si O O O O O O O O Si O O Si Si Si O O Si O Si O Hf O O O Hf Hf Hf O O O Hf Hf O O O Hf Hf O O Hf O O O O Hf O O Hf Hf Hf O O O O O O Hf O Hf O O O O O Hf O Hf Hf O Hf O Hf O O O O O O Hf O Hf O O O O O Hf Hf O O O O O Ce O O Ce O Tc O O O Ce O O O O O O O O O Ce O Ce Ce Tc O O", "tags": "101011110110010110111010100010111101110000100001001010100100000101101100222222211122122112121111122112221122211121212121212121212211221212111211111111111111111111111111111", "positions_angstrom": [[9.889, 5.88, 17.592], [9.276, 6.598, 9.184], [1.644, 9.639, 11.021], [2.996, 5.014, 5.467], [9.019, 0.384, 10.797], [9.388, 0.216, 13.927], [1.476, 7.18, 13.683], [2.398, 1.612, 15.844], [1.563, 6.036, 7.198], [8.553, 6.661, 10.662], [1.338, 2.413, 13.113], [9.256, 2.443, 7.751], [2.486, 1.594, 9.191], [6.901, 2.779, 14.76], [8.118, 1.306, 7.64], [2.184, 5.937, 20.711], [4.029, 8.623, 11.643], [5.619, 5.34, 8.738], [3.77, 0.755, 11.417], [3.26, 9.799, 10.874], [4.945, 2.514, 12.925], [3.418, 9.474, 7.721], [4.083, 5.563, 12.283], [8.483, 7.932, 8.665], [1.657, 7.89, 18.733], [4.455, 5.193, 6.169], [5.246, 6.572, 5.807], [1.819, 4.564, 6.534], [5.071, 1.023, 12.343], [4.248, 5.209, 7.827], [5.762, 9.743, 16.314], [1.682, 2.819, 10.06], [2.321, 3.724, 13.145], [1.675, 6.234, 12.322], [0.328, 7.123, 9.13], [6.32, 7.043, 11.934], [7.013, 2.046, 16.2], [2.533, 4.124, 10.621], [0.644, 3.569, 9.038], [4.739, 2.2, 7.884], [10.146, 8.079, 6.756], [4.772, 8.794, 7.145], [7.617, 7.895, 11.309], [6.522, 4.073, 8.218], [7.016, 1.912, 6.606], [3.622, 9.763, 9.323], [6.17, 6.789, 8.265], [6.441, 0.958, 11.475], [5.922, 2.996, 7.127], [5.887, 7.631, 6.892], [7.449, 0.305, 10.407], [8.675, 8.676, 7.24], [2.563, 4.233, 17.138], [8.685, 10.321, 7.288], [1.657, 0.842, 13.539], [0.257, 4.085, 6.431], [2.465, 3.141, 7.055], [1.673, 6.118, 14.88], [2.119, 8.528, 7.574], [7.323, 1.287, 9.055], [10.026, 3.853, 7.884], [3.101, 0.407, 6.988], [5.366, 3.873, 5.867], [5.646, 5.546, 11.861], [0.922, 7.451, 7.637], [5.71, 3.508, 13.948], [6.396, 4.616, 12.931], [9.201, 5.213, 8.285], [2.611, 4.918, 12.052], [5.608, 5.147, 10.31], [3.167, 1.871, 7.736], [7.318, 8.254, 6.402], [9.892, 2.376, 24.004], [8.537, 9.38, 25.464], [3.286, 5.876, 25.474], [8.537, 5.876, 25.466], [9.905, 5.875, 23.997], [7.235, 4.124, 25.103], [9.905, 9.377, 23.995], [9.706, 6.036, 21.948], [6.843, 3.917, 20.616], [9.338, 9.344, 21.921], [1.99, 7.626, 25.104], [7.242, 7.627, 25.095], [1.655, 3.5, 19.515], [8.478, 0.64, 23.514], [6.087, 2.378, 25.532], [8.478, 0.67, 21.242], [2.355, 10.187, 15.39], [3.229, 4.119, 23.523], [0.421, 9.993, 15.811], [1.982, 0.628, 25.111], [4.209, 9.319, 15.86], [5.909, 0.844, 16.318], [4.688, 1.37, 19.009], [6.749, 9.044, 15.23], [3.813, 8.482, 17.995], [0.834, 2.376, 25.534], [5.758, 4.124, 23.719], [10.305, 2.386, 19.398], [1.423, 9.776, 19.695], [4.652, 5.877, 24.002], [0.509, 4.124, 23.721], [6.097, 5.882, 25.524], [3.364, 6.694, 17.182], [9.466, 2.404, 21.764], [3.241, 7.628, 23.52], [5.756, 0.63, 23.719], [4.64, 2.378, 24.011], [0.046, 7.945, 13.623], [4.309, 0.526, 20.882], [7.396, 6.159, 21.317], [6.098, 9.375, 25.525], [4.558, 4.152, 19.573], [5.767, 7.628, 23.708], [6.472, 0.862, 20.865], [7.235, 0.629, 25.103], [9.642, 4.243, 19.71], [4.652, 9.378, 24.003], [10.337, 1.443, 15.601], [3.278, 2.379, 25.492], [3.309, 7.777, 21.287], [8.479, 4.117, 23.515], [6.368, 2.449, 19.351], [0.845, 5.88, 25.528], [4.562, 9.299, 21.959], [3.286, 9.379, 25.476], [4.453, 7.14, 19.558], [0.508, 0.631, 23.72], [3.227, 0.64, 23.525], [3.362, 5.415, 15.649], [4.545, 5.866, 21.836], [1.984, 4.124, 25.11], [8.529, 2.378, 25.483], [8.754, 8.363, 17.339], [0.519, 7.627, 23.711], [3.531, 9.375, 19.808], [8.492, 7.629, 23.51], [5.693, 5.71, 20.171], [8.641, 4.392, 21.375], [2.347, 1.078, 20.139], [0.844, 9.374, 25.527], [8.305, 1.827, 19.441], [9.456, 7.592, 19.947], [6.703, 3.001, 17.464], [10.481, 10.155, 12.113], [0.381, 2.038, 17.543], [0.116, 2.768, 14.115], [3.032, 3.959, 21.235], [4.687, 6.717, 14.768], [8.407, 6.69, 17.351], [4.655, 4.046, 15.014], [2.469, 8.484, 13.977], [1.001, 2.196, 11.451], [1.689, 5.777, 18.598], [10.202, 0.356, 20.021], [7.154, 6.206, 18.465], [8.313, 8.582, 12.588], [8.006, 6.434, 15.72], [1.605, 8.791, 21.354], [7.087, 9.171, 10.396], [7.145, 8.535, 20.922], [2.496, 10.132, 17.579], [8.495, 1.405, 16.248], [8.897, 8.841, 14.777], [4.343, 2.364, 21.841], [4.834, 8.314, 13.599], [2.809, 2.108, 17.878], [8.56, 7.701, 21.368], [5.749, 9.056, 17.769], [5.044, 10.462, 13.552]]}, "structure_after_r2SCAN": {"cell_angstrom": [10.5, 10.5, 31.0], "elements": "O Si O O O O Si O O O Si O O O Si O O Si O Si O Si O O O Si O Si Si O Si Si O O O O Si O O O O O Si O O O O O Si Si Si Si O O O O O O O O Si O O Si Si Si O O Si O Si O Hf O O O Hf Hf Hf O O O Hf Hf O O O Hf Hf O O Hf O O O O Hf O O Hf Hf Hf O O O O O O Hf O Hf O O O O O Hf O Hf Hf O Hf O Hf O O O O O O Hf O Hf O O O O O Hf Hf O O O O O Ce O O Ce O Tc O O O Ce O O O O O O O O O Ce O Ce Ce Tc O O", "tags": "101011110110010110111010100010111101110000100001001010100100000101101100222222211122122112121111122112221122211121212121212121212211221212111211111111111111111111111111111", "positions_angstrom": [[10.211, 5.832, 17.369], [9.276, 6.598, 9.184], [1.805, 9.531, 11.11], [2.996, 5.014, 5.467], [9.057, 0.473, 10.746], [9.624, 0.272, 13.81], [1.714, 7.196, 13.662], [2.515, 1.706, 15.686], [1.563, 6.036, 7.198], [8.621, 6.657, 10.674], [1.466, 2.458, 13.048], [9.256, 2.443, 7.751], [2.486, 1.594, 9.191], [7.172, 2.762, 14.674], [8.118, 1.306, 7.64], [2.643, 6.043, 20.586], [4.306, 8.718, 11.618], [5.619, 5.34, 8.738], [3.846, 0.812, 11.375], [3.394, 9.814, 10.889], [5.137, 2.589, 12.885], [3.418, 9.474, 7.721], [4.226, 5.556, 12.277], [8.483, 7.932, 8.665], [2.043, 7.98, 18.575], [4.455, 5.193, 6.169], [5.246, 6.572, 5.807], [1.819, 4.564, 6.534], [5.07, 1.063, 12.4], [4.248, 5.209, 7.827], [6.047, 9.794, 16.261], [1.728, 2.864, 10.026], [2.488, 3.724, 13.064], [1.833, 6.258, 12.284], [0.328, 7.123, 9.13], [6.461, 7.07, 11.948], [7.336, 2.019, 16.109], [2.618, 4.159, 10.555], [0.644, 3.569, 9.038], [4.739, 2.2, 7.884], [10.146, 8.079, 6.756], [4.772, 8.794, 7.145], [7.747, 7.925, 11.318], [6.522, 4.073, 8.218], [7.016, 1.912, 6.606], [3.622, 9.763, 9.323], [6.17, 6.789, 8.265], [6.472, 0.806, 11.599], [5.922, 2.996, 7.127], [5.887, 7.631, 6.892], [7.479, 0.317, 10.427], [8.675, 8.676, 7.24], [2.788, 4.296, 17.083], [8.685, 10.321, 7.288], [1.82, 0.892, 13.398], [0.257, 4.085, 6.431], [2.465, 3.141, 7.055], [1.987, 6.135, 14.85], [2.119, 8.528, 7.574], [7.323, 1.287, 9.055], [10.026, 3.853, 7.884], [3.101, 0.407, 6.988], [5.366, 3.873, 5.867], [5.791, 5.57, 11.868], [0.922, 7.451, 7.637], [5.942, 3.52, 13.937], [6.576, 4.664, 12.935], [9.201, 5.213, 8.285], [2.753, 4.937, 12.0], [5.717, 5.174, 10.315], [3.167, 1.871, 7.736], [7.318, 8.254, 6.402], [10.364, 2.39, 23.887], [9.009, 9.394, 25.347], [3.758, 5.889, 25.357], [9.008, 5.889, 25.349], [10.376, 5.888, 23.88], [7.707, 4.137, 24.986], [10.376, 9.391, 23.878], [10.196, 6.072, 21.798], [7.306, 4.05, 20.532], [9.72, 9.311, 21.793], [2.462, 7.639, 24.987], [7.714, 7.64, 24.978], [2.198, 3.614, 19.484], [8.95, 0.654, 23.397], [6.559, 2.392, 25.415], [8.917, 0.724, 21.139], [2.757, 10.286, 15.152], [3.7, 4.132, 23.406], [0.784, 10.045, 15.626], [2.454, 0.642, 24.994], [4.521, 9.269, 15.821], [6.142, 0.905, 16.271], [4.994, 1.573, 19.041], [7.009, 9.161, 15.115], [4.132, 8.523, 17.936], [1.306, 2.39, 25.416], [6.229, 4.137, 23.602], [10.855, 2.367, 19.392], [1.679, 9.75, 19.569], [5.124, 5.89, 23.884], [0.98, 4.137, 23.604], [6.568, 5.895, 25.407], [3.763, 6.682, 17.202], [10.04, 2.401, 21.688], [3.713, 7.642, 23.403], [6.228, 0.644, 23.602], [5.112, 2.391, 23.894], [0.269, 7.932, 13.665], [4.926, 0.52, 20.815], [7.898, 6.131, 21.377], [6.57, 9.388, 25.408], [5.149, 4.335, 19.468], [6.239, 7.641, 23.59], [6.925, 0.826, 20.676], [7.707, 0.642, 24.986], [10.291, 4.334, 19.655], [5.124, 9.391, 23.886], [10.694, 1.495, 15.573], [3.75, 2.393, 25.375], [3.686, 7.867, 21.199], [8.951, 4.131, 23.398], [6.771, 2.603, 19.266], [1.317, 5.893, 25.411], [5.06, 9.283, 21.832], [3.758, 9.393, 25.358], [4.917, 7.339, 19.539], [0.98, 0.644, 23.603], [3.699, 0.653, 23.408], [3.679, 5.466, 15.643], [5.003, 5.935, 21.734], [2.456, 4.137, 24.993], [9.001, 2.392, 25.366], [9.148, 8.36, 17.218], [0.991, 7.64, 23.594], [3.817, 9.588, 19.734], [8.964, 7.642, 23.393], [6.218, 5.934, 20.118], [9.135, 4.363, 21.24], [2.219, 1.236, 19.668], [1.316, 9.387, 25.41], [8.753, 2.078, 19.53], [10.024, 7.538, 19.788], [7.126, 3.01, 17.372], [10.599, 10.264, 11.976], [0.646, 2.173, 17.47], [0.288, 2.823, 14.085], [3.63, 4.096, 21.089], [4.978, 6.72, 14.68], [8.754, 6.696, 17.197], [4.931, 4.013, 15.071], [2.733, 8.478, 13.919], [1.042, 2.256, 11.41], [1.887, 5.737, 18.568], [10.391, 0.246, 19.833], [7.544, 6.216, 18.368], [8.522, 8.623, 12.54], [8.228, 6.465, 15.602], [1.962, 8.882, 21.278], [7.192, 9.174, 10.392], [7.653, 8.325, 20.577], [2.896, 10.266, 17.378], [8.775, 1.291, 16.142], [9.199, 8.966, 14.744], [4.801, 2.34, 21.724], [5.1, 8.371, 13.578], [3.121, 2.089, 17.73], [9.088, 7.659, 21.212], [6.084, 9.146, 17.724], [4.781, 10.618, 13.682]]}, "run_times": ["melt and quench of 2 cells with the learned potential PET-MAD, 64 runs (171 atoms): 2,659 to 7,281 s each on 4 vCPUs (AMD EPYC, Intel Xeon).", "r²SCAN relaxation, 127 runs (171 atoms): 703 to 15,956 s each on 16 vCPUs (AMD EPYC, Intel Xeon).", "HSE06 single point, 4 runs (171 atoms): 905 to 3,491 s each on 16 vCPUs (AMD EPYC, Intel Xeon).", "r²SCAN relaxation, with no result as it passed its time limit: 21,604 s on 16 vCPUs (AMD EPYC)."]}